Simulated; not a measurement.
{"formula": "ZrTiIn2", "space_group": "P4/mmm", "property": "orbital make-up of the electronic states", "method": {"name": "r²SCAN, with Löwdin's projections of the states", "program": "our DFT code", "known_error": "In our tests on 61 crystals, our DFT code and VASP agreed within 0.05 eV on a centre and 1 point on a share nine times in ten, but another choice of orbitals often changes a share by 10 to 60% of itself, and typically moves a centre by 0.1 eV, or by 0.3 for an early metal's d and 0.7 for a metal's p."}, "notes": ["Our DFT code projects the states on free atoms' orbitals, made orthogonal by Löwdin's method, and our own script averages over energy, so counts and shares are approximate.", "A shell's centre is the mean energy of the middle 80% of its filled states, over all its element's atoms, and its marks are the means around their 10% and 90% points. Its count includes its share of the bonds, so a formally empty shell has one too.", "Energies are from the Fermi level, and states are counted down to −17 eV. A shell may have gaps between its marks, so its centre is a mean and needn't be a level. Weight in a distant band can pull a mark far out, and the centre too.", "Densities of states are of both spins, and are converged to about 5%, except beside narrow peaks and in dips. Those at the Fermi level are averaged over about 0.1 eV, so beside a steep edge they take in its tail.", "The rest of the states lies in shells that aren't named, such as most elements' outer s, or in no orbital, as between the atoms. Most metals' empty p shells aren't projected on, so their neighbours' counts and shares take in part of that weight.", "These states are calculated without spin–orbit coupling, which would split In 5p.", "The remaining notes are on the crystal's structure and ground state.", "r²SCAN can give a metal moments that are too large, or that the real one lacks, and can choose the wrong order."], "caution": "The crystal's structure or ground state is in some doubt; see the notes after the results.", "values": {"filled_shells": {"Zr 4d": {"electrons_per_atom": 3.1, "centre_eV": -1.64, "lower_mark_eV": -4.7, "upper_mark_eV": -0.3}, "Ti 3d": {"electrons_per_atom": 2.9, "centre_eV": -1.7, "lower_mark_eV": -4.0, "upper_mark_eV": -0.5}, "In 5s": {"electrons_per_atom": 1.1, "centre_eV": -6.36, "lower_mark_eV": -8.7, "upper_mark_eV": -3.1}, "In 5p": {"electrons_per_atom": 2.4, "centre_eV": -3.1, "lower_mark_eV": -7.0, "upper_mark_eV": -1.1}}, "states_at_the_fermi_level_per_eV_per_atom": 0.51, "mean_states_per_eV_per_atom_in_ranges_from_the_fermi_level": {"−1.5 to 0 eV": 0.63, "−0.3 to 0 eV": 0.49, "0 to 0.3 eV": 0.61, "0 to 1.5 eV": 0.98}, "shares_at_the_fermi_level_percent": {"Zr 4d": 44, "Ti 3d": 36, "In 5p": 14, "In 5s": 2, "the rest": 5}, "states_at_the_fermi_level_per_eV_per_atom_of_its_element": {"Zr 4d": 0.9, "Ti 3d": 0.73, "In 5s": 0.016, "In 5p": 0.14}}, "structure": {"cell": {"a": 3.059, "c": 8.835}, "sites": [["Zr", "1a", 0, 0, 0], ["Ti", "1b", 0, 0, 0.5], ["In", "2h", 0.5, 0.5, 0.2604]], "relaxed_in": "r²SCAN", "starting_structure": "a calculated one from the Alexandria database"}, "ground_state": {"method": "r²SCAN", "program": "our DFT code", "energy_above_hull_meV_per_atom": 26, "magnetic_order": "ferromagnetic", "kind_of_order_is_decided_in_this_method": false}, "notes_on_the_results": {"notes": ["Within 1.5 eV of the Fermi level the density of states, per eV and atom and averaged over about 0.1 eV, is highest (1.37) at +1.25 eV. Within 1.5 eV of the Fermi level it is lowest (0.44) at −0.25 eV.", "The remaining notes are on the crystal's structure and ground state.", "The crystal lies 26 meV per atom above another structure of this formula, one from Alexandria in space group P4/mmm too but with its atoms arranged differently.", "The magnetic order is undecided, since the lowest states are too close to rank with confidence.", "A non-collinear magnetic order, of which none was calculated, is likely to be lower."]}, "run_times": {"this_property": ["Our DFT code, r²SCAN single point with density of states (4 atoms, 576 k-points, 3,528-point k-mesh for the density of states, spin-polarised): 4.8 min on 4 vCPUs (Intel Xeon).", "Our DFT code, r²SCAN single point with density of states (4 atoms, 1,734 k-points, 3,528-point k-mesh for the density of states, spin-polarised): 3.9 min on 16 vCPUs (Intel Xeon).", "Together these used 82 vCPU-minutes."]}}